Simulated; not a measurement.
{"reaction": "[GeF₃(OH)₃]²⁻ + HF ⇌ [GeF₄(OH)₂]²⁻ + H₂O", "what": "Exchange of hydroxide, oxide or water for HF, to give Ge(IV) with 4 × fluoride, at a net charge of −2", "ligand": {"name": "fluoride", "as_a_neutral_molecule": "HF", "SMILES_without_its_movable_protons,_and_with_its_donors_numbered": "[F-:1]"}, "about": "An equilibrium in water at 25 °C and infinite dilution, of the sort that decides what wet etches, cleans and polishes dissolve and keep in solution. A complex here has one central atom, and is given in its lowest form found, with whatever number of bound waters that has. Ions and ligands are crossed to fill series, so many of these species would really precipitate, polymerise or react further, or form too slowly to be seen, and none of that is considered.", "series": ["Exchange of hydroxide, oxide or water for HF, to give M(IV) with 4 × fluoride, at a net charge of −2", "Exchange of hydroxide, oxide or water for L, with a charge of 0, to give Ge(IV) with 4 × L, at a net charge of −2", "Exchange of hydroxide, oxide or water for HF, to give Ge(IV) with n × fluoride, at a net charge of −2", "Exchange of hydroxide, oxide or water for HF, to give Ge(IV) with 4 × fluoride, at a net charge of q"], "method": {"solvent": "There are two models of the water, both inside a continuum. The fuller one gives each solute 12 explicit outer waters, beyond any that are bound to its centre. The other has no outer waters. The continuum has no hydrogen bonds, and hydrates small or highly charged ions too weakly, so without outer waters a reaction that neutralises charge is often too favourable by many powers of ten.", "structures": "The learned potential OrbMol-v2, with a cheap continuum and corrections from DFT, searched the number of bound waters, the donors, the protons' places, the shape and the conformation. The lowest forms were then relaxed in B3LYP-D4 by PySCF, in C-PCM water with SMD's radii, with def2-SVP on H to F, def2-TZVP on heavier atoms (less the main groups' f functions), and diffuse functions on N, chalcogens and halogens. They were ranked by their free energy in ωB97M-V, the main method, less 8 kJ/mol for each bound water, which is our estimate of its gain from outer waters. The lowest was given outer waters, as were any close second and any likely form with one or two more bound waters, which may last only among outer ones. The lowest of those was then taken, by that method and the potential's vibrations, or by DFT's own where those were in doubt. It's used in every method. The model with no outer waters uses the form from which that cluster was begun, which needn't be its own lowest. Except under its clusters, a species is described below as it is with no outer waters.", "outer_waters": "The learned potential searched about 250 arrangements of the outer waters on that form, and B3LYP-D4 relaxed the whole of the likeliest cluster in which the solute keeps its protons and ligands. Its vibrations are from one-sided differences of DFT's forces, less the potential's estimate of their anharmonic error. A solute X has the chemical potential of X(H₂O)₁₂, less that of (H₂O)₁₂ at a twelfth of the liquid's concentration. One minimum so stands for the liquid's many arrangements. Bound waters may come off as it relaxes, which leaves more than 12 outer ones, and those further ones are subtracted at water's own chemical potential. The solute's conformation isn't searched again among the waters, so it may keep an inner hydrogen bond that they would really open. A free ligand, or an ion with only water's ligands, usually has the mean of two or three independent searches. Any CCSD(T) value with outer waters is ωB97M-V's, plus what CCSD(T) changes in the reaction without them, in which each proton is for this counted as H₃O⁺ less H₂O. There is none if a species has another form among the waters.", "free_energies": "All methods share the terms for nuclear motion: a rigid rotor with B3LYP-D4's unscaled harmonic vibrations, from differences of its forces, with Grimme's free-rotor entropy for modes under about 100 cm⁻¹. Small imaginary wavenumbers, which waters' nearly free turns often give, count as real. The terms include the spin's multiplicity and the symmetry number, which for a complex and its clusters is that of its donors on the nearest ideal polyhedron, halved if it's chiral and its ligand isn't. A linear complex has the whole molecule's, if that is larger. Other forms, conformers and orbital degeneracy aren't counted. Solutes are at 1 mol/L, and water is the pure liquid.", "energies": "Final energies are single points by PySCF, in the def2-TZVPD basis with density fitting, in SMD's continuum of water at 25 °C, with SMD18's radii for Br and I and at least 2 Å for each metal. Elements past Kr have def2's scalar-relativistic core potentials, and there is no other relativity, no spin–orbit coupling and no counterpoise correction. The second continuum is C-PCM, with 1.2 times the van der Waals radii (1.32 Å for H, and at least 2.4 Å for metals) and no surface tensions. The values in a vacuum are on the same structures. There most ions with two or more negative charges don't bind their last electrons, which only the basis holds in. CCSD(T) is a composite estimate of its basis limit in a vacuum, with ωB97M-V's solvation energy added: Hartree–Fock in quadruple zeta, MP2's correlation extrapolated from triple and quadruple zeta (both by PySCF), and Psi4's DLPNO-CCSD(T) less its local MP2 in triple zeta, with its normal cut-offs, but for a tight one on pairs and looser ones on triples. The bases are jun-cc-pV(n+d)Z for H, B to F and Al to Cl, cc-pwCVnZ for the d block, and aug-cc-pwCVnZ less its highest diffuse shell for the heavier p block, with core potentials from Cu on. The d block's outer cores and the heavier p block's d shells are correlated, and other cores are frozen. On 14 small reactions of ours, the local approximation was 0.014 eV (0.6% of their mean size) from canonical CCSD(T) on average, and at most 0.04 eV (3%), and bound every complex a little too weakly.", "water": "With outer waters, a water molecule's chemical potential is the step from (H₂O)₁₂ to (H₂O)₁₃, by the means of about 16 searches of each. Without them, it's that of one molecule in the continuum, at 55.34 mol/L.", "properties": "Charges, spins and Wiberg's bond orders are of ωB97M-V's orbitals in SMD, in intrinsic atomic orbitals that are built on the free atoms' Hartree–Fock orbitals. The frontier levels are that calculation's too, where the lowest empty one is often a diffuse state, and the dipole is about the centre of mass.", "tests": "Of 464 species that were searched again with twice the starts, 13 came out over 14 kJ/mol lower with outer waters, which is 2.5 powers of ten in a constant, and 13 as much higher. The largest fall was 25 kJ/mol. Of 925 searches of outer waters on ions that had several, 1 ended over 25 kJ/mol above their middle one, or the lower of two. Such a stray is left out, but wouldn't be noticed in a complex with a ligand, which nearly always has only one. In 189 reactions with no outer waters, ωB97M-V/def2-QZVPPD was 2.9 kJ/mol from the main method on average (4.2% of their free energies' mean size). In 189 reactions with no outer waters, ωB97M-V by Psi4 was 0.9 kJ/mol from the main method on average (1.3% of their free energies' mean size).", "runs": "The runs below include those on rival forms, whose warnings needn't apply to the forms that are used."}, "results": [{"model": "with 12 outer waters", "equation": "[GeF₃(OH)₃]²⁻ + HF ⇌ [GeF₄(OH)₂]²⁻ + H₂O", "known_error": "We found too few measured constants of this sort to check it. As a rough guide, this is the check of our binding constants. Against 553 binding constants that were measured, or follow from measured constants, ωB97M-V's values with 12 outer waters were 2.5 powers of ten off on average (50% of their mean size), with a mean error of +1.8.", "scatter": "Independent searches of one solute's outer waters scatter by about 6 kJ/mol, which here is a standard deviation of about 1.5 in the value.", "log₁₀ K of exchange": {"ωB97M-V": 5.9, "PBE0-D3(BJ)": 5.3, "r²SCAN-D4": 4.3, "CCSD(T)": 5.5}, "agreement": "The 4 methods agree in sign, and span 1.6, or 27% of ωB97M-V's value. They share the structures and the model of the water, whose errors aren't in that spread."}, {"model": "with no outer waters", "equation": "[GeF₃(OH)₃]²⁻ + HF ⇌ [GeF₄(OH)₂]²⁻ + H₂O", "known_error": "We found too few measured constants of this sort to check it. As a rough guide, this is the check of our binding constants. Against 553 binding constants that were measured, or follow from measured constants, ωB97M-V's values with no outer waters were 9.3 powers of ten off on average (185% of their mean size), with a mean error of +9.3.", "log₁₀ K of exchange": {"ωB97M-V": 9.7, "PBE0-D3(BJ)": 9.7, "r²SCAN-D4": 10.1, "LC-ωPBE-D3(BJ)": 10.0, "CCSD(T)": 9.3}, "agreement": "The 5 methods agree in sign, and span 0.8, or 8% of ωB97M-V's value. They share the structures and the model of the water, whose errors aren't in that spread.", "in_another_continuum": {"ωB97M-V in C-PCM": 10.5}}], "free_energy's_parts_kJ_per_mol": {"ωB97M-V energy in a vacuum": -68.1, "ωB97M-V SMD solvation": 2.0, "B3LYP-D4 nuclear motion, with spin and symmetry": 10.5, "total with no outer waters": -55.6, "ωB97M-V change to the model with outer waters": 21.7, "total with 12 outer waters": -33.9}, "species": [{"species": "[GeF₃(OH)₃]²⁻", "spin": "singlet", "coordination_number": 6, "shape": "octahedral", "opposite_each_other": ["F and F", "F and OH", "OH and OH"], "bonds_to_the_centre": [{"donor": "F", "B3LYP-D4_lengths_Å": [1.874, 1.876, 1.893], "ωB97M-V_bond_orders": [0.47, 0.46, 0.45]}, {"donor": "OH", "B3LYP-D4_lengths_Å": [1.874, 1.883, 1.888], "ωB97M-V_bond_orders": [0.61, 0.6, 0.58]}], "ωB97M-V_charges_e": {"Ge": 1.76, "F, on average": -0.68, "OH, on average": -0.57}, "most_positive_proton": {"on": "O", "ωB97M-V_charge_e": 0.379, "B3LYP-D4_bond_length_Å": 0.968}, "ωB97M-V_levels_eV": {"highest filled": -10.192, "lowest empty": 0.874}, "ωB97M-V_dipole_D": 3.84, "ωB97M-V_SMD_solvation_energy_kJ_per_mol": -917.7, "CCSD_T1_diagnostic": 0.0142, "B3LYP-D4_zero_point_energy_kJ_per_mol": 120.3, "symmetry_number": 2, "searched": {"relaxations by the learned potential": 352, "constitutions ranked by DFT": 4, "forms that DFT began to relax": 9}, "its_clusters_with_outer_waters": [{"hydrogen_bonds_given_to_the_outer_waters": 3, "hydrogen_bonds_taken_from_them": 8, "ωB97M-V_charge_on_them_e": -0.47, "B3LYP-D4_bonds_to_the_centre_Å": {"F": [1.872, 1.878, 1.89], "OH": [1.859, 1.875, 1.888]}, "ωB97M-V_chemical_potential_less_that_with_no_outer_waters_kJ_per_mol": -23.2}]}, {"species": "HF", "spin": "singlet", "most_positive_proton": {"on": "F", "ωB97M-V_charge_e": 0.511, "B3LYP-D4_bond_length_Å": 0.936}, "ωB97M-V_most_negative_donor's_charge_e": -0.51, "ωB97M-V_levels_eV": {"highest filled": -14.327, "lowest empty": 2.126}, "ωB97M-V_dipole_D": 2.17, "ωB97M-V_SMD_solvation_energy_kJ_per_mol": -17.9, "CCSD_T1_diagnostic": 0.01, "B3LYP-D4_zero_point_energy_kJ_per_mol": 23.4, "symmetry_number": 1, "searched": {"relaxations by the learned potential": 88, "constitutions ranked by DFT": 1, "forms that DFT began to relax": 1}, "its_clusters_with_outer_waters": [{"hydrogen_bonds_given_to_the_outer_waters": 1, "hydrogen_bonds_taken_from_them": 2, "ωB97M-V_charge_on_them_e": 0.17, "ωB97M-V_chemical_potential_less_that_with_no_outer_waters_kJ_per_mol": -12.1}, {"hydrogen_bonds_given_to_the_outer_waters": 1, "hydrogen_bonds_taken_from_them": 1, "ωB97M-V_charge_on_them_e": 0.16, "ωB97M-V_chemical_potential_less_that_with_no_outer_waters_kJ_per_mol": -9.1}, {"hydrogen_bonds_given_to_the_outer_waters": 1, "hydrogen_bonds_taken_from_them": 2, "ωB97M-V_charge_on_them_e": 0.17, "ωB97M-V_chemical_potential_less_that_with_no_outer_waters_kJ_per_mol": -8.6}]}, {"species": "[GeF₄(OH)₂]²⁻", "spin": "singlet", "coordination_number": 6, "shape": "octahedral", "opposite_each_other": ["F and F", "F and OH", "F and OH"], "bonds_to_the_centre": [{"donor": "F", "B3LYP-D4_lengths_Å": [1.854, 1.859, 1.865, 1.871], "ωB97M-V_bond_orders": [0.49, 0.48, 0.48, 0.47]}, {"donor": "OH", "B3LYP-D4_lengths_Å": [1.871, 1.872], "ωB97M-V_bond_orders": [0.6, 0.6]}], "ωB97M-V_charges_e": {"Ge": 1.8, "F, on average": -0.66, "OH, on average": -0.57}, "most_positive_proton": {"on": "O", "ωB97M-V_charge_e": 0.383, "B3LYP-D4_bond_length_Å": 0.968}, "ωB97M-V_levels_eV": {"highest filled": -10.311, "lowest empty": 0.906}, "ωB97M-V_dipole_D": 3.77, "ωB97M-V_SMD_solvation_energy_kJ_per_mol": -902.8, "CCSD_T1_diagnostic": 0.014, "B3LYP-D4_zero_point_energy_kJ_per_mol": 91.3, "symmetry_number": 2, "searched": {"relaxations by the learned potential": 352, "constitutions ranked by DFT": 4, "forms that DFT began to relax": 7}, "B3LYP-D4_harmonic_wavenumbers_cm⁻¹": "174 188 194 212 248 289 299 308 312 316 321 416 428 505 528 550 578 888 899 3808 3810", "B3LYP-D4_atoms_Å": "Ge 0.000 0.000 0.000; F -1.243 0.785 1.147; F 0.893 1.630 -0.032; F -1.007 -1.572 0.118; F -1.076 0.569 -1.399; O 1.135 -0.736 -1.293; O 1.068 -0.534 1.443; H 1.878 -1.147 -0.827; H 0.724 -1.376 1.774", "its_clusters_with_outer_waters": [{"hydrogen_bonds_given_to_the_outer_waters": 2, "hydrogen_bonds_taken_from_them": 8, "ωB97M-V_charge_on_them_e": -0.45, "B3LYP-D4_bonds_to_the_centre_Å": {"F": [1.855, 1.864, 1.865, 1.867], "OH": [1.851, 1.86]}, "ωB97M-V_chemical_potential_less_that_with_no_outer_waters_kJ_per_mol": -20.5}], "the_first_cluster's_B3LYP-D4_atoms_Å": "Ge 0.000 0.000 0.000; F -1.454 -0.726 0.913; F -0.505 1.677 0.614; F 0.339 -1.691 -0.711; F -1.199 0.252 -1.409; O 1.352 0.790 -0.986; O 1.103 -0.334 1.460; H 2.004 0.133 -1.319; H 0.731 -0.997 2.084; O -1.784 1.903 4.591; H -1.104 2.334 4.009; H -1.376 1.869 5.469; O 2.892 2.817 -0.112; H 3.276 3.182 -0.923; H 2.305 2.073 -0.418; O -1.655 -3.334 -1.513; H -0.927 -2.744 -1.217; H -1.225 -4.186 -1.678; O 4.524 1.569 1.736; H 4.051 2.055 1.019; H 3.837 1.507 2.437; O -2.087 -0.645 3.543; H -1.976 0.263 3.912; H -1.945 -0.555 2.576; O 3.417 -0.942 -1.758; H 3.635 -1.004 -0.790; H 4.130 -0.409 -2.142; O 0.062 2.994 2.905; H -0.180 2.567 2.054; H 0.878 2.507 3.164; O 0.245 -2.070 3.503; H -0.592 -1.571 3.679; H 0.824 -1.865 4.252; O 3.704 -1.011 0.940; H 4.131 -0.160 1.188; H 2.745 -0.837 1.122; O 2.220 1.294 3.292; H 2.221 0.784 4.116; H 1.799 0.696 2.613; O 0.705 2.429 -3.060; H 0.921 1.822 -2.306; H 1.431 3.070 -3.068; O -3.730 1.061 -0.948; H -3.955 1.624 -1.703; H -2.804 0.778 -1.116"}], "run_times": ["a search by a learned potential (OrbMol-v2, with a cheap continuum), with single points by B3LYP-D4 in C-PCM water in PySCF, 4 runs (2 to 10 atoms): 18 to 82 s each on 8 vCPUs (AMD EPYC).", "relaxation of the likeliest forms by B3LYP-D4 in C-PCM water, in PySCF, 4 runs (2 to 10 atoms): 16 to 189 s each on 4 vCPUs (AMD EPYC).", "a search by a learned potential (OrbMol-v2, with a cheap continuum), with single points and forces by B3LYP-D4 in C-PCM water in PySCF, 2 runs (9 to 10 atoms): 76 to 88 s each on 8 vCPUs (AMD EPYC).", "vibrations by B3LYP-D4 in C-PCM water, in PySCF, 4 runs (2 to 10 atoms): 5 to 225 s each on 4 vCPUs (AMD EPYC, Intel Xeon).", "def2-TZVPD single points in PySCF, in four functionals in SMD water, and in ωB97M-V also in C-PCM and a vacuum, 10 runs (2 to 10 atoms): 9 to 194 s each on 4 vCPUs (AMD EPYC).", "a search of outer waters by a learned potential (OrbMol-v2, with a cheap continuum), 5 runs (38 to 46 atoms): 374 to 795 s each on 32 vCPUs (AMD EPYC, Intel Xeon).", "relaxation with outer waters by B3LYP-D4 in C-PCM water, in PySCF, 5 runs (38 to 46 atoms): 313 to 751 s each on 16 vCPUs (AMD EPYC, Intel Xeon).", "vibrations with outer waters by B3LYP-D4 in C-PCM water, in PySCF, 7 runs (38 to 46 atoms): 856 to 1,350 s each on 32 vCPUs (AMD EPYC, Intel Xeon).", "def2-TZVPD single points in PySCF, in three functionals in SMD water, 2 runs (45 to 46 atoms): 831 to 969 s each on 16 vCPUs (AMD EPYC, Intel Xeon).", "def2-TZVPD single points in PySCF, in three functionals in SMD water, 3 runs (38 atoms): 551 to 857 s each on 8 vCPUs (AMD EPYC, Intel Xeon)."]}